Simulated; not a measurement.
{"fragment": "NO", "formula": "NO", "covered_by": "(MeCp)*, 3 in the cell, or 1.9 a nm²", "abbreviations": {"MeCp": "methylcyclopentadienyl, C6H7"}, "face": "Ru(0001)", "about": "Part of a network of reactions for the thermal atomic layer deposition of Ru on itself. The slab was cut from the crystal at rev-vdW-DF2's lattice (a = 2.711, c = 4.276 Å), and is 6.4 Å thick, with its lowest 50% of atoms held. In rev-vdW-DF2's tests of this slab with Cl, CO and an adatom, a finer k-mesh than the energies' moved an energy of adsorption by up to 0.01 eV (0.5%), a wider cell (where the site was the same) by 0.01 eV (0.6%), and more held layers by 0.07 eV (3.3%), where the percentages are of those energies' mean size.", "method": "Plane-wave PAW DFT in our DFT code. rev-vdW-DF2 made the structures and vibrations, from starts that learned potentials proposed, and r²SCAN+rVV10, optB88-vdW and RPBE are single points on those structures. optB88-vdW is close kin to rev-vdW-DF2, so their agreement shows little. RPBE has no dispersion, so it binds large fragments too weakly, to the slab and to each other. A star marks what is adsorbed. Energies are electronic, with no zero-point energy unless they say so. PET-MAD ran with D3 dispersion. The slab is Ru100, with its lowest 50 atoms held, in a cell of 1.59 nm² by 22.5 Å, with a dipole correction. Its k-mesh is 2×2 shifted for structures and 3×3 shifted for energies, which are extrapolated from a Gaussian smearing of 0.2 eV. Each energy had a search for lower electronic states. rev-vdW-DF2's also tested for a magnet, and the other methods have spin only where it found one. In a bond or a structure the slab's atoms are marked (s) and the layer's (l), and z is from the slab's highest atom under the layer alone. Atoms count as bonded within 1.22 times the sum of their covalent radii plus 0.1 Å, and hollows of different stacking aren't told apart. Wavenumbers are with the slab held still, so by the reduced mass the stretch of a bond to one of its atoms is too low, by up to about half where that atom is much the lighter. The layer is held still too, so the stretch of a heavy atom's bond to one of its light atoms can be several times too low. The layer's copies are spectators, and whatever the equation names is added to them. Every structure has that same count, which stay whole on the slab but are arranged anew, and its energy is taken against the layer alone, as its own search arranged it, which needn't be the lowest way. What is added can squeeze the spectators into the rest of a small cell, which can cost more than on a wide face at this coverage. Only a metal atom that is added, bare or in a complex, may bond to spectators, and not if one of its ligands is their like. Any other bond to one counts as another species, and so as another step. Whether such a layer would form, or last at a process's temperature, isn't tested here.", "the_layer_alone_in_rev-vdW-DF2": {"copies_by_their_bonds": {"C to 1 Ru (×5)": 2, "C to 1 Ru (×4); C to 2 Ru": 1}}, "known_errors": ["Against 9 binding energies of H, O and small molecules on Ru, Rh and Ir, derived from measurements, the mean absolute error was 0.33 eV (29% of the mean size) in rev-vdW-DF2, 0.49 (43%) in r²SCAN+rVV10, 0.33 (29%) in optB88-vdW and 0.29 (25%) in RPBE. In rev-vdW-DF2, all of them were too strong. RPBE's error is mostly that of NH₃ and two alkanes, which it binds too weakly or not at all. In rev-vdW-DF2, 7 differences between them of over 0.2 eV (0.61 on average) were 25% off, and 100% had the right sign. So rev-vdW-DF2 missed our pass mark (0.2 eV and 25%, with differences under 50% off and 85% right in sign). Trends between faces are barely tested. No measured case had a halogen, a precursor or a large ligand, or was on Mo or a compound.", "That check is of clean faces. Among spectators only two values were checked, water's binding among O on Ru and CO's barrier to burning among O on Rh (with 0.44 of a layer, against the measured 0.5), and the mean absolute error was 0.18 eV (20% of the mean size) in rev-vdW-DF2, 0.33 (37%) in r²SCAN+rVV10, 0.18 (21%) in optB88-vdW and 0.27 (30%) in RPBE. These are too few for a pass.", "A lower arrangement may exist. A fragment that is no step's reactant has seldom had such a start.", "Of 161 random states and tops on covered faces, a search twice as long from another seed found one lower by over 0.1 eV for 29 (18%), by 1.12 eV at most, and only a higher one for 25. It found one for 1 of the 2 that had none.", "In 14 random cases with no spin in the narrower cells, VASP's r²SCAN+rVV10 gave the saddles' heights over their two ends within 0.008 eV of this program's on average (1.0% of their mean size), and 0.04 eV at worst."], "search": "The learned potential PET-MAD relaxed 73 starts, and then 32 changes to the lowest. Some were set aside, as it bonded to a spectator (5 starts). Another learned potential relaxed the lowest again. DFT relaxed 4 of the proposed structures.", "reaction": "NO(g) → NO*", "its_energy_eV": {"covered": {"rev-vdW-DF2": -3.02, "r²SCAN+rVV10": -3.05, "optB88-vdW": -2.97, "RPBE": -2.23, "range": "0.82 eV, 29% of their mean size (0.08 eV without RPBE)", "signs": "agree"}, "clean": {"rev-vdW-DF2": -2.86, "r²SCAN+rVV10": -2.9, "optB88-vdW": -2.79, "RPBE": -2.18}}, "rise_from_the_clean_face_eV": {"rev-vdW-DF2": -0.16, "r²SCAN+rVV10": -0.15, "optB88-vdW": -0.18, "RPBE": -0.05, "range": "0.13 eV, 96% of their mean size (0.03 eV without RPBE)", "signs": "agree"}, "in_rev-vdW-DF2": {"bonded": "N to 3 Ru", "bonded_on_the_clean_face": "N to 3 Ru", "bonds_to_the_slab_Å": {"N1–Ru(s)": [2.03, 2.03, 2.04]}, "own_bonds_Å": {"N1–O2": 1.25}, "bader_charge_e": -0.78, "bader_charges_e": {"N1": -0.28, "O2": -0.5}, "work_function_eV": {"the_layer_alone": 3.84, "with_it": 4.04}, "wavenumbers_cm-1": "159 161 340 413 423 1327", "to_the_nearest_spectators_Å": ["O2–H(l) 2.62", "O2–H(l) 2.64", "O2–H(l) 4.10"], "structure_Å": "N1 0.00 0.00 1.21; O2 0.02 0.05 2.46; Ru(s) 0.02 1.57 -0.07; Ru(s) 1.36 -0.81 -0.05; Ru(s) -1.40 -0.81 -0.03; H(l) 0.85 2.53 2.53; H(l) 1.81 -1.89 2.50; H(l) -3.74 1.66 2.33"}, "notes": ["Some of the clean face's values are from a cell of another width."], "run_times": ["a search for a fragment's layers with the learned potential PET-MAD (217 atoms): 6,153 s on 16 vCPUs (AMD EPYC).", "anneals by molecular dynamics, and relaxations with a learned potential, and not DFT (139 atoms): 61 s on one shared H100.", "relaxations with a learned potential, and not DFT, 2 runs (139 to 141 atoms): 2 s each on one shared H100.", "rev-vdW-DF2 relaxation of a slab in our DFT code, 8 runs (139 to 141 atoms): 285 to 749 s each on 16 vCPUs (AMD EPYC, Intel Xeon).", "rev-vdW-DF2 single point on a slab in our DFT code, with a search for lower electronic states, 5 runs (139 to 141 atoms): 71 to 1,580 s each on 16 vCPUs (AMD EPYC, Intel Xeon).", "a search for a fragment's poses with the learned potential PET-MAD (102 atoms): 141 s on 16 vCPUs (Intel Xeon).", "a search for a fragment's poses among spectators with the learned potential PET-MAD (141 atoms): 518 s on 16 vCPUs (Intel Xeon).", "r²SCAN+rVV10 single point on a slab in our DFT code, with a search for lower electronic states, 2 runs (139 to 141 atoms): 373 to 377 s each on 16 vCPUs (AMD EPYC, Intel Xeon).", "optB88-vdW single point on a slab in our DFT code, with a search for lower electronic states, 2 runs (139 to 141 atoms): 137 to 164 s each on 16 vCPUs (Intel Xeon).", "RPBE single point on a slab in our DFT code, with a search for lower electronic states, 2 runs (139 to 141 atoms): 64 to 106 s each on 16 vCPUs (AMD EPYC, Intel Xeon).", "rev-vdW-DF2 force constants of an adsorbate by finite differences in our DFT code (141 atoms): 562 s on 16 vCPUs (Intel Xeon)."]}